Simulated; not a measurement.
{"formula": "Ba5Se4S", "space_group": "Immm", "property": "surface energy and band edges", "of": {"face": "(0 1 0)", "termination": "Ba5Se4S, with Ba5Se4S at 3.29 Å beneath it as cut"}, "method": {"name": "r²SCAN+rVV10 on a slab, with HSE06 for the band edges that are marked so", "program": "dft", "known_error": "In our tests on ten faces, ionisation energies were on average 0.4 eV off in HSE06 and 0.8 in r²SCAN, and up to 1.1 and 1.7 too low (MgO), and seven faces' affinities 0.3 and 0.4 eV off on average, and up to 0.9 and 1.2; the surface energy is untested."}, "notes": ["The band edges are the crystal's own, and leave out the face's states in the gap.", "The cut breaks 7.4 Ba–Se (3.29 Å) and 1.9 Ba–S (3.28 Å) bonds per nm², for the two new faces together.", "The slab is bare and stoichiometric. A learned potential (PET-OMat) chose its cut and starting positions, from which r²SCAN+rVV10 relaxed it, with its middle held. A reconstruction may have been missed.", "The remaining notes are on the crystal's structure and ground state.", "The gap in r²SCAN+rVV10 is typically 20 to 30% too narrow, by our tests."], "structure": {"cell": {"a": 4.64, "b": 6.57, "c": 23.216}, "sites": [["Ba", "2a", 0, 0, 0], ["Ba", "4i", 0, 0, 0.2007], ["Ba", "4i", 0, 0, 0.4036], ["Se", "4j", 0.5, 0, 0.0996], ["Se", "4j", 0.5, 0, 0.3016], ["S", "2d", 0.5, 0, 0.5]], "relaxed_in": "r²SCAN+rVV10", "starting_structure": "a calculated one from the Alexandria database", "slab": {"atoms": 60, "thickness_A": 19.7, "surface_cell": {"a": 4.64, "b": 23.22, "gamma": 90.0}}}, "values": {"surface_energy_J_per_m2": 0.44, "ionisation_energy_eV": 4.61, "electron_affinity_eV": 2.29, "ionisation_energy_hse06_eV": 4.89, "electron_affinity_hse06_eV": 2.05, "gap_at_face_eV": 2.15, "filled_surface_states_above_valence_top_eV": 0.17, "tensile_surface_stress_averaged_over_directions_N_per_m": 0.7, "outer_atoms_move_out_from_slab_middle_A": {"Ba": -0.06, "Se": -0.01, "S": -0.14}}, "ground_state": {"method": "r²SCAN+rVV10", "program": "dft", "energy_above_hull_meV_per_atom": 4, "magnetic_order": "none"}, "run_times": {"this_property": ["The learned potential PET-OMat, first guess at the structure, which DFT may not use (10 atoms): 8 s on 4 vCPUs (AMD EPYC).", "The learned potential PET-OMat, screening and relaxations of candidate slabs, 3 runs (at most 128 atoms): from 24 s (1 face) to 4.3 min (14 faces) on 16 vCPUs (AMD EPYC), summing to 5.6 min.", "r²SCAN+rVV10 relaxation in a fixed cell, 10 runs (cell with vacuum): from 15 s (20 atoms, 6 k-points, 4 steps) to 45 s (40 atoms, 6 k-points, 5 steps) on 16 vCPUs (AMD EPYC), summing to 5.0 min.", "r²SCAN+rVV10 single point, 13 runs: from 13 s (20 atoms, 36 k-points) to 48 s (60 atoms, 8 k-points, cell with vacuum) on 16 vCPUs (AMD EPYC), summing to 5.7 min.", "r²SCAN+rVV10 single point, 7 runs: from 14 s (10 atoms, 40 k-points) to 31 s (40 atoms, 2 k-points, cell with vacuum) on 4 vCPUs (AMD EPYC), summing to 2.5 min.", "r²SCAN+rVV10 single point with band energies, 5 runs (cell with vacuum): from 53 s (40 atoms, 12 k-points, bands at 14 k-points) to 2.1 min (60 atoms, 8 k-points, bands at 15 k-points) on 16 vCPUs (AMD EPYC), summing to 6.5 min.", "r²SCAN+rVV10 single point with band energies (10 atoms, 25 k-points, bands at 1 k-point): 7 s on 4 vCPUs (AMD EPYC).", "HSE06 single point with band energies (10 atoms, 25 k-points, bands at 4 k-points): 19 s on 16 vCPUs (AMD EPYC).", "HSE06 single point, 5 runs (cell with vacuum): from 25 s (20 atoms, 4 k-points) to 1.7 min (40 atoms, 3 k-points) on 16 vCPUs (AMD EPYC), summing to 4.0 min.", "Together these used 7.4 vCPU-hours.", "These runs were for 5 cuts of its faces together."]}}